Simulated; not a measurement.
{"formula": "LiCr5S8", "space_group": "Cm", "property": "magnetic ordering temperature, exchange couplings and magnons", "method": {"name": "r²SCAN fit to collinear orders' energies, with a classical Monte Carlo", "program": "The DFT code and UppASD 6.0.2", "known_error": "On insulators in our tests, it came within a quarter of the measured ordering temperature for 8 of 17, and was mostly too high."}, "notes": ["The couplings are from the energies of collinear orders, with the relaxed crystal held. 24 runs were made, in cells of up to 28 atoms. The k-meshes have 24 to 60 points.", "The magnons are from linear spin-wave theory without anisotropy.", "The Curie–Weiss temperature is much rougher than an ordering temperature, and can have the wrong sign where couplings compete.", "A coupling's neighbours are the number of such pairs that an atom of its first site has, on average.", "With the same couplings, quantum spins S would have mean-field and Curie–Weiss temperatures (S + 1)/S times as large as these classical ones.", "For Cr, Mn, Fe and Ni, r²SCAN's couplings are about 1.2 to 2.2 times too strong (judging by Alaei et al., arXiv:2504.15764). Classical spins order too low, which partly hides that in the temperature.", "An element's sites are numbered as they come in the structure.", "The remaining notes are on the crystal's structure and ground state.", "r²SCAN can choose the wrong magnetic order, or give one to a crystal that really has none."], "caution": "Some of these results are doubtful; see the notes after them.", "structure": {"cell": {"a": 18.013, "b": 3.463, "c": 8.745, "beta": 105.28}, "sites": [["Li", "2a", 0, 0, 0], ["Cr", "2a", 0.0471, 0, 0.3519], ["Cr", "2a", 0.0928, 0, 0.7001], ["Cr", "2a", 0.3879, 0, 0.3666], ["Cr", "2a", 0.6844, 0, 0.0333], ["Cr", "2a", 0.7291, 0, 0.3885], ["S", "2a", 0.1475, 0, 0.2089], ["S", "2a", 0.2154, 0, 0.8795], ["S", "2a", 0.3022, 0, 0.5335], ["S", "2a", 0.4748, 0, 0.1941], ["S", "2a", 0.5593, 0, 0.8552], ["S", "2a", 0.6267, 0, 0.5266], ["S", "2a", 0.8115, 0, 0.2173], ["S", "2a", 0.9637, 0, 0.5193]], "relaxed_in": "r²SCAN", "starting_structure": "a calculated one from the Alexandria database"}, "values": {"neel_temperature_K": 124, "mean_field_temperature_K": 239, "curie_weiss_temperature_K": 37, "model_keeps_the_order": true, "magnon_bandwidth_meV": 62, "fastest_magnon_speed_km_per_s": 3.7, "mean_spins_with_what_they_induce_μB": {"Cr1": 3.0, "Cr2": 3.0, "Cr3": 3.0, "Cr4": 3.0, "Cr5": 3.0}, "chief_couplings": [{"pair": "Cr1–Cr2", "distance_Å": 2.94, "neighbours": 1, "spins": "opposed", "J_meV": -32.9}, {"pair": "Cr1–Cr2", "distance_Å": 4.54, "neighbours": 2, "spins": "opposed", "J_meV": 2.7}, {"pair": "Cr4–Cr5", "distance_Å": 3.0, "neighbours": 1, "spins": "opposed", "J_meV": -16.4}, {"pair": "Cr4–Cr5", "distance_Å": 4.58, "neighbours": 2, "spins": "opposed", "J_meV": 2.6}, {"pair": "Cr1–Cr3", "distance_Å": 3.38, "neighbours": 2, "spins": "opposed", "J_meV": -6.8}, {"pair": "Cr3–Cr5", "distance_Å": 3.39, "neighbours": 2, "spins": "parallel", "J_meV": 10.0}, {"pair": "Cr2–Cr4", "distance_Å": 3.42, "neighbours": 2, "spins": "parallel", "J_meV": 15.5}, {"pair": "Cr2–Cr2", "distance_Å": 3.46, "neighbours": 2, "spins": "parallel", "J_meV": 1.1}, {"pair": "Cr3–Cr3", "distance_Å": 3.46, "neighbours": 2, "spins": "parallel", "J_meV": -3.1}, {"pair": "Cr4–Cr4", "distance_Å": 3.46, "neighbours": 2, "spins": "parallel", "J_meV": 13.8}, {"pair": "Cr5–Cr5", "distance_Å": 3.46, "neighbours": 2, "spins": "parallel", "J_meV": 12.5}, {"pair": "Cr1–Cr5", "distance_Å": 3.65, "neighbours": 2, "spins": "opposed", "J_meV": -3.8}, {"pair": "Cr3–Cr4", "distance_Å": 4.39, "neighbours": 2, "spins": "opposed", "J_meV": 0.9}, {"pair": "Cr2–Cr5", "distance_Å": 4.47, "neighbours": 2, "spins": "parallel", "J_meV": 3.4}]}, "ground_state": {"method": "r²SCAN", "program": "dft", "energy_above_hull_meV_per_atom": 32, "magnetic_order": "antiferromagnetic"}, "notes_on_the_results": {"notes": ["They are fitted to E = −Σ J e·e over pairs of unit vectors, so a positive J favours parallel spins. There are 17 couplings, out to 4.6 Å, which take in those of longer bonds. Of the couplings, 3 are too small to tell from none, and taken as none. The model lacks a coupling between spins two steps apart along a row of neighbours, at 6.9 Å, which no order in a merely doubled cell can show. The fit misses the energies by 0.19 meV per spin, where those energies span 45 meV per spin.", "All of one atom's couplings add up to: Cr1 +48.7, Cr2 +67.6, Cr3 +25.6, Cr4 +68.0, Cr5 +70.9 meV. In such a sum each counts as positive where it favours this order. In the model, parallel spins lie 23 meV per spin above this order, with the structure held.", "In the model this order is stable against every small turn, so no spiral, canting or other order lies lower. But the coupling that the model lacks, two steps along a row, can turn such an order into a spiral, and usually lowers the ordering temperature. So a spiral isn't ruled out for the crystal.", "The remaining notes are on the crystal's structure and ground state.", "An estimate puts this formula's other structure higher. It rests on a stored DFT result in the DFT code's r²SCAN.", "Without a U, the gap in r²SCAN of a compound with moments on an open d shell can be several times too narrow."]}, "run_times": {"this_property": ["r²SCAN single point, 12 runs (28 atoms, spin-polarised): from 7 s to 33 s (both of those: 24 k-points) on 16 vCPUs, summing to 4.0 min.", "r²SCAN single point, 12 runs (14 atoms, 60 k-points, spin-polarised): 23 to 32 s each on 4 vCPUs (Intel Xeon), summing to 5.5 min.", "UppASD, classical Heisenberg Monte Carlo temperature scan with the model's ground state and spin waves (10 spins and 44 couplings per cell, supercells of some thousands of spins): 26 s on 16 vCPUs (AMD EPYC).", "Together these used 94 vCPU-minutes."]}}